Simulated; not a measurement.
{"formula": "Rb2C6O4Br2·2H2O", "space_group": "P2_1/c", "property": "refractive index and optical absorption", "method": {"name": "r²SCAN+rVV10 by independent particles, moved to HSE06's gap, without excitons, local fields, phonons or spin–orbit coupling", "program": "dft", "known_error": "In our tests on 54 crystals with direct gaps over 1.2 eV, it missed the refractive index measured below the gap by 3% on average, while Abbe numbers were about a quarter too high, and absorption near the edge was often only half the measured."}, "notes": ["Local fields, which are strong in a molecule or a molecular ion, would lower the index most along its bonds, and can halve the birefringence, though they hardly changed a carbonate's.", "The onsets share the error of HSE06's gap. In our tests on 150 semiconductors to which it gave 1 to 4 eV, HSE06 missed the measured gap by 0.3 eV on average, and was up to about 1 eV too narrow in ionic ones.", "Coordinates of k are in the reciprocal axes of the conventional cell.", "The remaining notes are on the crystal's structure and ground state.", "The gap in r²SCAN+rVV10 is typically 20 to 30% too narrow, by our tests."], "caution": "Some of these results are doubtful; see the notes after them.", "values": {"refractive_index_at_long_wavelengths": 1.86, "electronic_permittivity": 3.45, "refractive_index_at_589_nm": 2.0, "refractive_index_at_589_nm_by_polarisation": {"at 25° from a": 1.73, "along b": 1.89, "at 15° from c": 2.32}, "birefringence_at_long_wavelengths": 0.466, "birefringence_at_589_nm": 0.598, "abbe_number": null, "onset_of_direct_absorption_at_1_per_μm_eV": 2.34, "onset_above_band_gap_eV": 0.04, "onset_of_direct_absorption_at_10_per_μm_eV": 3.1, "direct_absorption_at_589_nm_per_μm": 0, "efficiency_of_an_ideal_solar_cell_0.5_μm_thick_by_direct_absorption_percent": 12.3}, "structure": {"cell": {"a": 3.899, "b": 9.417, "c": 15.184, "beta": 100.51}, "sites": [["Rb", "4e", 0.1274, 0.1624, 0.2989], ["H", "4e", 0.4936, 0.0715, 0.7547], ["H", "4e", 0.4042, 0.1436, 0.6615], ["C", "4e", 0.3748, 0.643, 0.4956], ["C", "4e", 0.3737, 0.5667, 0.5744], ["C", "4e", 0.4899, 0.5877, 0.4202], ["O", "4e", 0.2721, 0.6147, 0.6423], ["O", "4e", 0.344, 0.0629, 0.6954], ["O", "4e", 0.4904, 0.6524, 0.3487], ["Br", "4e", 0.2231, 0.6649, 0.9915]], "relaxed_in": "r²SCAN+rVV10", "starting_structure": "a measured one from the Crystallography Open Database"}, "ground_state": {"method": "r²SCAN+rVV10", "program": "dft", "energy_above_hull_meV_per_atom": 250, "magnetic_order": "none"}, "notes_on_the_results": {"notes": ["Every transition is moved up by 0.75 eV, which makes the least direct gap 2.34 eV, as in HSE06. The band gap in HSE06 is 2.30 eV, and without phonons nothing is absorbed between the two.", "The transition across r²SCAN+rVV10's least direct gap, at the zone-boundary point k = (0, 0.5, 0), is forbidden or nearly so: its Kane energy 2|p|²/m is under 0.01 eV. The first transition at that point whose mean Kane energy is 1 eV or more lies 0.88 eV higher.", "Some polarisation reaches 1 per μm at 2.34 eV, but from 2.84 to 3.02 eV none does, and only at 4.84 eV do they all. The first polarisation lies at 13° from a and the last at 23° from a, 36° apart. In between, the strongest absorption falls back to 0.00 per μm, at 2.97 eV.", "Up to 9 eV, the mean ε₂, smoothed, has 6 peaks, of which the lowest in energy and the most prominent are 0.59 at 2.5 eV, 3.2 at 3.3 eV, 5.7 at 6.0 eV and 1.3 at 7.5 eV.", "The mean index rises by 0.0307 from 656 to 486 nm, for an Abbe number of 32.5, which doesn't count, since the crystal absorbs at or near those wavelengths.", "Sunlight (AM1.5G) offers 9.0 mA/cm² above the band gap of 2.30 eV, of which a film 500 nm thick on a mirror, with no reflection at its front, absorbs 6.7. With only the radiative loss of a perfect absorber with that gap, a film's efficiency would be 12.3%.", "A weaker band lies below the main absorption, and the onset at 1 per μm may be either's.", "The remaining notes are on the crystal's structure and ground state.", "Its volume ends 5% smaller than in the measured structure from which it began."]}, "run_times": {"this_property": ["HSE06 single point with band energies (40 atoms, 24 k-points, bands at 5 k-points): 41 s on 32 vCPUs (AMD EPYC).", "r²SCAN+rVV10 single point with independent-particle optics, 2 runs (40 atoms, 32 k-points): 23 s (1 k-point for the optics, 57 empty bands) and 11 min (118 empty bands) on 16 vCPUs (AMD EPYC).", "Together these used 3.4 vCPU-hours."]}}